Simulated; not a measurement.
{"formula": "Rb3KMg2H8", "space_group": "P-3m1", "property": "spin–orbit splittings at the band edges", "method": {"name": "r²SCAN with spin–orbit coupling", "program": "dft", "known_error": "In our tests on 11 semiconductors with no atom heavier than tellurium, r²SCAN's split-off energies were typically 5% under the measured ones (in Carrier and Wei, arXiv:cond-mat/0403409), while its gaps are usually too narrow, and its spin splittings have had only one test against measurement (Sakano et al., arXiv:1205.3005)."}, "notes": ["The bands, and so the gap, were made self-consistent with spin–orbit coupling, with no atom moved.", "The crystal has an inversion, which with time reversal keeps every level twofold, so no band's spins are split.", "The remaining notes are on the crystal's structure and ground state.", "The gap in r²SCAN is typically 20 to 30% too narrow, by our tests."], "values": {"r²SCAN_gap_without_the_coupling_eV": 4.37, "r²SCAN_gap_with_the_coupling_eV": 4.37, "valence_top_at": "Γ", "conduction_bottom_at": "M", "valence_spin_splitting_meV": 0, "valence_spin_splitting_coefficient_α_eV_Å": 0, "conduction_spin_splitting_meV": 0, "conduction_spin_splitting_coefficient_α_eV_Å": 0}, "structure": {"cell": {"a": 6.377, "c": 8.082}, "sites": [["Rb", "1a", 0, 0, 0], ["Rb", "2d", "1/3", "2/3", 0.3467], ["K", "1b", 0, 0, 0.5], ["Mg", "2d", "1/3", "2/3", 0.7958], ["H", "2d", "1/3", "2/3", 0.0186], ["H", "6i", 0.181, 0.819, 0.6995]], "relaxed_in": "r²SCAN", "starting_structure": "a calculated one from the Alexandria database"}, "ground_state": {"method": "r²SCAN", "program": "dft", "energy_above_hull_meV_per_atom": 42, "magnetic_order": "none"}, "notes_on_the_results": {"notes": ["Without the coupling, neither edge is a threefold level that lies clear of the other bands, so no split-off energy is given."]}, "run_times": {"this_property": ["r²SCAN+SOC single point with band energies (14 atoms, 36 k-points, with a search for the band edges over many further k-points): 9 s on 16 vCPUs (Intel Xeon)."]}}